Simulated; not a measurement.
{"formula": "CaLaSb4", "space_group": "Cmmm", "property": "Bader charges", "method": {"name": "r²SCAN+rVV10, with Bader's analysis of the density", "program": "our DFT code", "known_error": "In our tests on over 100 crystals, our DFT code's and VASP's mean charges of an element differed by 0.01 e in the median, and by about 0.3 e at most, in perchlorates, where our DFT code's match a calculation with all the electrons."}, "notes": ["A Bader charge is not an oxidation state: in a salt it's usually smaller, and in an alloy it also counts how the atoms share the space.", "Our own script averages the atoms' charges, and gives any maximum of the density on a bond between two like atoms of a non-metal or metalloid to those atoms.", "Electrons between the atoms, as in an electride, count as an atom's unless the density has a maximum there.", "The values leave out spin–orbit coupling."], "structure": {"cell": {"a": 6.339, "b": 9.657, "c": 6.412}, "sites": [["Ca", "2a", 0, 0, 0], ["La", "2c", 0.5, 0, 0.5], ["Sb", "8m", 0.25, 0.25, 0.239]], "relaxed_in": "r²SCAN+rVV10", "starting_structure": "a calculated one from the Alexandria database"}, "values": {"mean_charges_e": {"Ca": 1.41, "La": 1.58, "Sb": -0.75}, "mean_basin_volumes_Å3": {"Ca": 15.3, "La": 25.0, "Sb": 39.0}}, "ground_state": {"method": "r²SCAN+rVV10", "program": "our DFT code", "energy_above_hull_meV_per_atom": 107, "magnetic_order": "none"}, "run_times": {"this_property": ["Our DFT code, r²SCAN+rVV10 single point with Bader charges (6 atoms, 480 k-points): 23 s on 4 vCPUs (AMD EPYC)."]}}